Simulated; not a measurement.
{"formula": "La3RhC4", "space_group": "C2/m", "property": "optical response and colour of a metal", "method": {"name": "r²SCAN", "program": "dft", "known_error": "In our tests on 21 metals, its reflectance near 633 nm missed the measured one by 4 percentage points in the median, but by 19 to 28 in copper, TiN and AuAl₂, and in an earlier test by 38 in VN."}, "notes": ["The spectrum is that of independent particles, without local fields or spin–orbit coupling. The free electrons' damping isn't calculated, but taken as 0.1 eV. The transitions between bands are smeared by 0.1 eV, and their lifetimes, which would smooth peaks and dips, are left out.", "A reflectance is a flat surface's at normal incidence, and the colour is that of its mirror reflection in daylight. They and ε are means over polarisations. The film is free-standing and has that mean ε, and the sunlight is AM1.5G. The sphere is far smaller than the wavelength, and a value for a range is a mean over photon energy.", "r²SCAN misplaces the f levels of La, so the transitions from or to them are unreliable.", "The lowest plasmon is taken as the first energy at which ε₁ rises through zero with an ε₂ under 2, or under 5 if that zero is sharp. The strongest peak of energy loss can lie far higher. Over 8 eV ε₁ often grazes zero, so the plasmon can be many eV wide, and another zero could have counted. Its energy hasn't been tested against measurement."], "values": {"unscreened_plasma_energy_of_free_electrons_eV": 2.16, "least_unscreened_plasma_energy_over_polarisations_eV": 1.84, "polarisation_of_plasmon_and_onset": "in the direction in which the crystal conducts best", "lowest_plasmon_eV": 12.99, "interband_onset_eV": null, "reflectance_percent": {"450 nm": 35, "550 nm": 40, "633 nm": 50, "650 nm": 52}, "permittivity_at_633_nm": {"ε1": -2.7, "ε2": 9.1}, "interband_ε2": {"0.5 eV": 47, "0.75 eV": 39, "1 eV": 43, "1.25 eV": 33, "1.5 eV": 19, "2 eV": 8.7, "3 eV": 8.4, "5 eV": 6.4}, "plasmonic_quality_−ε1/ε2_at_633_nm": 0.29, "colour_CIELAB": {"L*": 70, "a*": 7, "b*": 8, "C*": 11}, "sunlight_absorbed_by_an_opaque_piece_percent": 49, "daylight_through_a_10_nm_film_percent": 46, "width_of_hyperbolic_range_eV": 0.0, "absorption_of_a_small_sphere_in_water_um2_per_um3": {"400 to 700 nm": 22, "700 to 1350 nm": 6.6}, "mean_interband_ε2_from_800_to_2500_nm": 36}, "structure": {"cell": {"a": 17.048, "b": 3.857, "c": 4.387, "beta": 98.36}, "sites": [["La", "2a", 0, 0, 0], ["La", "4i", 0.1762, 0, 0.7182], ["Rh", "2d", 0, 0.5, 0.5], ["C", "4i", 0.3292, 0, 0.7734], ["C", "4i", 0.3982, 0, 0.6698]], "relaxed_in": "r²SCAN", "starting_structure": "a guess, made by putting other elements into a known structure and scaling its cell"}, "ground_state": {"method": "r²SCAN", "program": "dft", "energy_above_hull_meV_per_atom": 34, "magnetic_order": "none"}, "notes_on_the_results": {"notes": ["The free electrons' plasma energy is 2.16 eV (2.6 at 24° from a, 1.9 along b and 1.8 at 33° from c). The plasmon is given for light polarised in the direction in which the crystal conducts best. That polarisation's ε₁ first rises through zero at 0.28 eV, but with an ε₂ of 97 that is too damped to count as a plasmon. The lowest zero that is sharp, or has little loss, is the plasmon at 12.99 eV.", "For light polarised in the direction in which the crystal conducts best, the ε₂ of the transitions between bands is already over 1 at 0.3 eV, the lowest energy that is looked at, so no onset is given. A clear window, in which it stays under 1 just above the plasmon, is looked for only where the plasmon lies under 5 eV.", "At 633 nm, by axis, ε is −11 + 8.0i along a, 1.6 + 10i perpendicular to the ab plane and 1.7 + 9.2i along b. Depending on the polarisation, the reflectance runs from 38 to 72%, a contrast of 35 points by the unrounded values.", "Between 0.5 and 5 eV, a small sphere of it in water absorbs with its most prominent peak at 2.28 eV, where its cross-section for each volume is 27 μm² per μm³ and ε is −2.7 + 5.3i for the polarisation that absorbs most. By 5 eV that cross-section has risen further, to 52. The sphere's plasmon needs ε₁ near −3.5 and a small ε₂.", "From 1.06 eV to 2.47 eV, ε₁ is negative for one polarisation and positive for another, and that is the widest of several such stretches. But to count as hyperbolic it has to be larger in size than ε₂ in both, and no such range is 0.05 eV wide. Within that stretch it comes nearest at 2.32 eV, where ε is −2.6 + 5.6i along a and 4.2 + 9.6i perpendicular to the ab plane.", "The remaining notes are on the crystal's structure and ground state.", "The crystal's relaxation began in space group P-1 with 8 atoms in the primitive cell, and ended within 0.03 Å of the higher symmetry of space group C2/m."]}, "run_times": {"this_property": ["r²SCAN single point with independent-particle optics (8 atoms, 432 k-points, 118 bands, k·p interpolation between the k-points): 68 s on 16 vCPUs (Intel Xeon)."]}}